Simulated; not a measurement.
{"material": "Ga on GaSb(110)", "family": "semiconductors under one contact", "design": {"semiconductor": "GaSb", "face": "(110)", "contact": "Ga"}, "name": "Ga on GaSb(110)", "semiconductor": "GaSb", "semiconductor_face": "(110)", "contact": "Ga", "contact_structure": "α-gallium", "contact_space_group": "Cmce", "spin": "none, so any magnetic order is left out", "terminating_element": null, "segregated_element": null, "method": "Periodic cells of alternating semiconductor and contact, each with two interfaces and its own orientation of the contact, which takes the strain. The learned potential PET-MAD chose each cell's endings and arrangement. Our DFT code then relaxed all but the semiconductor's middle in r²SCAN (PAW, 480 eV). A barrier joins r²SCAN's Fermi level to the bulk's HSE06 band edges through the electrostatic potential in that middle, with spin–orbit coupling in the valence edge. It and the interface energy are means of the cell's two interfaces. The interface energy is against the bulk semiconductor and the strained contact, whose strain energy is the learned potential's, at the chemical potentials given, which are in the middle of any range that is left free, and against the pure element for any added atoms. That with no reservoir has each cell at the potentials that favour it least, of those that the two crystals allow. A relaxation has settled once its forces are under 0.12 eV/Å and the next step promises under 0.03 eV, or once they are under 0.35 eV/Å and two steps have gained under 0.03 eV.", "check_against_measurements": {"summary": "The calculated electron barriers were compared with 84 published values, for cleanly laid metals and a few silicides on 16 semiconductors, and their difference between two semiconductors under one contact was 0.42 eV off (root mean square), or 0.38 eV without two partly finished cases. Diamond, SiC, GaN and ZnO were then set aside, as their barriers had been 0.6 to 1.2 eV off in separate checks of changing the contact, and on the other eleven it was 0.30 eV off, against 0.58 eV for predicting none, with barriers that were 0.16 eV too low on average, and nearly 0.4 eV on ZnS, ZnTe and CdTe. The difference between two contacts on one III–V crystal was worse than predicting none, and so was that between two nitrides or other such compounds on Si or Ge. On Ge, counting a later comparison, six of the seven contacts that were calculated under 0.35 eV measure 0.49 to 0.60. The ordered alloys, InAs, GaSb, AlSb, AlP, BP, BAs, BeTe, CdSe, the polar faces of CdS, compound contacts on any of these but Si and Ge, hole barriers, interface energies and the effect of changing the face are unchecked.", "properties": {"electron barrier": {"bar": "missed, with an error in a change of 0.42 eV, against a bar of 0.40 and 1.50 for predicting no change, once two partly finished cases are counted", "least_change_taken_as_resolved": "0.45 eV"}}, "failed": {"a barrier's change between two contacts on one III–V crystal": "an error in a change of 0.22 eV, against a bar of 0.40 and 0.17 for predicting no change", "a barrier's change between two nitrides or other such compounds on Si or Ge": "an error in a change of 0.36 eV, against a bar of 0.40 and 0.26 for predicting no change"}}, "notes": ["every interface is clean and at 0 K; the search lets the outer 3 to 4 Å of each crystal mix, which for a reactive metal can take up most or all of the contact, as that may be only 11 Å thick", "the search is short and can miss the lowest arrangement, and the barriers have no image lowering or band bending", "the k-mesh is shifted to leave out the zone's centre, so states at a band's very edge aren't sampled; a negative barrier means that the Fermi level lies in the band, and its size is rough", "VASP supplied the band edges' small steps from the k-mesh to the true extrema, and the spin–orbit shift"], "caution": "Some of these results are doubtful; see the notes after them.", "electron_barrier_eV": 0.54, "hole_barrier_eV": -0.0, "hse06_band_gap_eV": 0.54, "interface_energy_J_per_m2": 0.57, "interface_energy_with_no_reservoir_J_per_m2": 0.57, "values_are": "means over the cells", "cells_without_a_result": 0, "barrier_standard_error_eV": 0.07, "barrier_standard_error_is": "from the 0.14 eV by which such a contact's cells usually scatter", "chemical_potentials_against_the_elements_eV": {"Ga": 0.0, "Sb": -0.47}, "cells": [{"contact_face": "(010)", "contact_strains_percent": [2.4, -3.6], "area_angstrom2": 79.8, "formula": "Ga97Sb36", "electron_barrier_eV": 0.62, "hole_barrier_eV": -0.08, "interface_energy_J_per_m2": 0.53, "k_mesh": [4, 2, 1], "largest_force_eV_per_angstrom": 0.056, "relaxation_settled": true, "thickest_mixed_layer_angstrom": 0.0, "contact_atoms": 61, "contact_atoms_over_3.6_angstrom_from_the_semiconductors": 47, "structure_from_the_learned_potential": {"lattice_angstrom": [[0.0, 6.132, 0.0], [-13.008, 0.0, 0.0], [3.193, 2.846, 41.506]], "species": ["Ga", "Ga", "Ga", "Ga", "Ga", "Ga", "Ga", "Ga", "Ga", "Ga", "Ga", "Ga", "Ga", "Ga", "Ga", "Ga", "Sb", "Ga", "Sb", "Sb", "Sb", "Ga", "Sb", "Ga", "Sb", "Ga", "Ga", "Ga", "Sb", "Ga", "Sb", "Sb", "Sb", "Sb", "Sb", "Ga", "Ga", "Ga", "Sb", "Sb", "Sb", "Ga", "Ga", "Ga", "Sb", "Sb", "Sb", "Ga", "Ga", "Ga", "Sb", "Sb", "Sb", "Ga", "Ga", "Ga", "Sb", "Sb", "Sb", "Ga", "Ga", "Ga", "Sb", "Sb", "Sb", "Ga", "Ga", "Ga", "Ga", "Sb", "Ga", "Sb", "Sb", "Ga", "Ga", "Sb", "Ga", "Sb", "Ga", "Sb", "Sb", "Ga", "Sb", "Sb", "Ga", "Ga", "Ga", "Ga", "Ga", "Ga", "Ga", "Ga", "Ga", "Ga", "Ga", "Ga", "Ga", "Ga", "Ga", "Ga", "Ga", "Ga", "Ga", "Ga", "Ga", "Ga", "Ga", "Ga", "Ga", "Ga", "Ga", "Ga", "Ga", "Ga", "Ga", "Ga", "Ga", "Ga", "Ga", "Ga", "Ga", "Ga", "Ga", "Ga", "Ga", "Ga", "Ga", "Ga", "Ga", "Ga", "Ga", "Ga", "Ga"], "cartesian_positions_angstrom": [[-8.347, 2.896, -15.733], [-10.106, 1.004, -15.686], [-1.818, 4.727, -15.744], [-13.095, 0.724, -15.646], [-3.629, 0.416, -15.706], [-6.67, 0.677, -15.562], [-10.535, 4.589, -15.564], [-4.025, 3.026, -15.529], [-1.575, 2.493, -14.402], [-8.136, 5.049, -14.212], [-11.628, 2.536, -14.246], [-6.329, 2.885, -14.136], [-5.114, 5.125, -14.122], [-12.84, 4.771, -14.045], [-8.642, 6.128, -12.041], [-4.387, 6.131, -11.973], [-2.144, 1.46, -11.979], [0.013, 6.008, -11.919], [-10.872, 1.488, -11.907], [-6.502, 1.612, -11.825], [-8.684, 4.656, -9.794], [-2.168, 3.026, -9.81], [-4.308, 4.619, -9.782], [-10.824, 3.07, -9.768], [-0.004, 4.556, -9.728], [-6.507, 3.154, -9.701], [-8.674, 6.138, -7.595], [-4.324, 6.131, -7.599], [-2.167, 1.536, -7.599], [-0.001, 6.128, -7.592], [-6.499, 1.541, -7.587], [-10.837, 1.537, -7.59], [0.0, 4.599, -5.42], [-8.672, 4.599, -5.42], [-4.336, 4.599, -5.42], [-10.84, 3.066, -5.42], [-6.504, 3.066, -5.42], [-2.168, 3.066, -5.42], [-10.84, 1.533, -3.252], [-6.504, 1.533, -3.252], [-2.168, 1.533, -3.252], [-8.672, 0.0, -3.252], [-4.336, 0.0, -3.252], [0.0, 0.0, -3.252], [-8.672, 4.599, -1.084], [-4.336, 4.599, -1.084], [0.0, 4.599, -1.084], [-6.504, 3.066, -1.084], [-2.168, 3.066, -1.084], [-10.84, 3.066, -1.084], [-6.504, 1.533, 1.084], [-2.168, 1.533, 1.084], [-10.84, 1.533, 1.084], [-4.336, 0.0, 1.084], [0.0, 0.0, 1.084], [-8.672, 0.0, 1.084], [-4.336, 4.599, 3.252], [0.0, 4.599, 3.252], [-8.672, 4.599, 3.252], [-2.168, 3.066, 3.252], [-10.84, 3.066, 3.252], [-6.504, 3.066, 3.252], [-2.168, 1.533, 5.42], [-10.84, 1.533, 5.42], [-6.504, 1.533, 5.42], [0.0, 0.0, 5.42], [-8.672, 0.0, 5.42], [-4.336, 0.0, 5.42], [-2.177, 3.075, 7.584], [-4.342, 4.603, 7.594], [-6.507, 3.06, 7.599], [-0.004, 4.607, 7.593], [-8.671, 4.607, 7.602], [-10.837, 3.07, 7.596], [-0.027, 0.05, 9.741], [-2.202, 1.562, 9.757], [-4.34, 6.102, 9.791], [-6.489, 1.523, 9.766], [-8.667, 6.127, 9.795], [-10.842, 1.539, 9.764], [-0.012, 4.636, 11.886], [-2.164, 3.062, 11.958], [-8.657, 4.509, 11.926], [-4.354, 4.604, 12.002], [-6.486, 2.956, 12.006], [-10.877, 3.042, 11.95], [-2.14, 1.701, 14.009], [-6.648, 1.53, 14.031], [-4.308, 0.224, 14.079], [-11.4, 1.954, 14.071], [0.024, 6.1, 14.115], [-8.466, 5.729, 14.258], [-10.582, 6.048, 15.49], [-7.56, 3.325, 15.649], [-4.091, 4.503, 15.926], [-12.104, 3.941, 15.604], [-1.614, 3.373, 15.77], [-1.926, 6.017, 15.823], [-6.521, 5.724, 15.915], [-4.983, 2.109, 16.088], [-9.905, 2.473, 16.139], [-10.98, 3.893, 18.07], [-7.528, 0.78, 17.995], [-4.458, 3.995, 18.416], [-1.328, 0.763, 18.115], [-0.69, 3.347, 18.116], [-10.326, 0.417, 18.018], [-7.114, 3.392, 18.17], [-4.07, 0.45, 17.934], [-9.312, 2.331, 19.542], [-6.18, 5.376, 19.738], [-2.926, 2.199, 19.633], [-12.588, 5.334, 19.557], [-12.117, 1.752, 19.474], [-8.85, 4.95, 19.502], [-5.634, 1.81, 19.724], [-2.279, 4.861, 19.648], [-12.583, 2.239, 21.907], [-9.331, 5.384, 21.943], [-6.123, 2.284, 22.131], [-2.844, 5.328, 22.036], [-2.38, 1.797, 22.039], [-12.162, 4.904, 22.001], [-8.896, 1.851, 21.972], [-5.598, 4.901, 22.1], [-11.001, 0.714, 23.426], [-7.834, 3.821, 23.463], [-4.501, 0.708, 23.576], [-1.223, 3.774, 23.459], [-0.751, 0.318, 23.501], [-10.52, 3.392, 23.412], [-7.298, 0.31, 23.575], [-3.946, 3.314, 23.506]]}, "structure_relaxed_in_r2scan": {"lattice_angstrom": [[0.0, 6.132, 0.0], [-13.008, 0.0, 0.0], [3.234, 2.826, 41.529]], "species": ["Ga", "Ga", "Ga", "Ga", "Ga", "Ga", "Ga", "Ga", "Ga", "Ga", "Ga", "Ga", "Ga", "Ga", "Ga", "Ga", "Sb", "Ga", "Sb", "Sb", "Sb", "Ga", "Sb", "Ga", "Sb", "Ga", "Ga", "Ga", "Sb", "Ga", "Sb", "Sb", "Sb", "Sb", "Sb", "Ga", "Ga", "Ga", "Sb", "Sb", "Sb", "Ga", "Ga", "Ga", "Sb", "Sb", "Sb", "Ga", "Ga", "Ga", "Sb", "Sb", "Sb", "Ga", "Ga", "Ga", "Sb", "Sb", "Sb", "Ga", "Ga", "Ga", "Sb", "Sb", "Sb", "Ga", "Ga", "Ga", "Ga", "Sb", "Ga", "Sb", "Sb", "Ga", "Ga", "Sb", "Ga", "Sb", "Ga", "Sb", "Sb", "Ga", "Sb", "Sb", "Ga", "Ga", "Ga", "Ga", "Ga", "Ga", "Ga", "Ga", "Ga", "Ga", "Ga", "Ga", "Ga", "Ga", "Ga", "Ga", "Ga", "Ga", "Ga", "Ga", "Ga", "Ga", "Ga", "Ga", "Ga", "Ga", "Ga", "Ga", "Ga", "Ga", "Ga", "Ga", "Ga", "Ga", "Ga", "Ga", "Ga", "Ga", "Ga", "Ga", "Ga", "Ga", "Ga", "Ga", "Ga", "Ga", "Ga", "Ga", "Ga"], "cartesian_positions_angstrom": [[-8.352, 2.86, -15.723], [-10.094, 0.994, -15.671], [-1.807, 4.719, -15.762], [-13.048, 0.77, -15.666], [-3.617, 0.39, -15.689], [-6.64, 0.661, -15.599], [-10.512, 4.581, -15.585], [-4.027, 3.042, -15.54], [-1.625, 2.485, -14.408], [-8.163, 4.998, -14.186], [-11.64, 2.526, -14.237], [-6.287, 2.865, -14.135], [-5.191, 5.169, -14.12], [-12.823, 4.795, -14.062], [-8.639, 6.115, -12.025], [-4.385, 6.123, -11.97], [-2.136, 1.461, -11.976], [0.027, 6.004, -11.907], [-10.872, 1.497, -11.894], [-6.502, 1.606, -11.819], [-8.68, 4.658, -9.777], [-2.164, 3.024, -9.797], [-4.3, 4.618, -9.778], [-10.816, 3.073, -9.753], [0.0, 4.549, -9.723], [-6.501, 3.162, -9.691], [-8.673, 6.145, -7.583], [-4.321, 6.134, -7.593], [-2.164, 1.532, -7.597], [0.002, 6.128, -7.589], [-6.497, 1.54, -7.588], [-10.835, 1.535, -7.587], [0.0, 4.599, -5.42], [-8.672, 4.599, -5.42], [-4.336, 4.599, -5.42], [-10.84, 3.066, -5.42], [-6.504, 3.066, -5.42], [-2.168, 3.066, -5.42], [-10.84, 1.533, -3.252], [-6.504, 1.533, -3.252], [-2.168, 1.533, -3.252], [-8.672, 0.0, -3.252], [-4.336, 0.0, -3.252], [0.0, 0.0, -3.252], [-8.672, 4.599, -1.084], [-4.336, 4.599, -1.084], [0.0, 4.599, -1.084], [-6.504, 3.066, -1.084], [-2.168, 3.066, -1.084], [-10.84, 3.066, -1.084], [-6.504, 1.533, 1.084], [-2.168, 1.533, 1.084], [-10.84, 1.533, 1.084], [-4.336, 0.0, 1.084], [0.0, 0.0, 1.084], [-8.672, 0.0, 1.084], [-4.336, 4.599, 3.252], [0.0, 4.599, 3.252], [-8.672, 4.599, 3.252], [-2.168, 3.066, 3.252], [-10.84, 3.066, 3.252], [-6.504, 3.066, 3.252], [-2.168, 1.533, 5.42], [-10.84, 1.533, 5.42], [-6.504, 1.533, 5.42], [0.0, 0.0, 5.42], [-8.672, 0.0, 5.42], [-4.336, 0.0, 5.42], [-2.183, 3.077, 7.571], [-4.348, 4.596, 7.584], [-6.513, 3.061, 7.592], [-0.008, 4.6, 7.591], [-8.676, 4.604, 7.599], [-10.839, 3.068, 7.59], [-0.041, 0.054, 9.721], [-2.214, 1.564, 9.742], [-4.346, 6.103, 9.765], [-6.499, 1.519, 9.76], [-8.675, 6.129, 9.781], [-10.854, 1.533, 9.759], [-0.029, 4.64, 11.866], [-2.176, 3.048, 11.944], [-8.666, 4.507, 11.908], [-4.364, 4.603, 11.975], [-6.495, 2.959, 11.989], [-10.902, 3.042, 11.933], [-2.163, 1.708, 14.016], [-6.663, 1.536, 14.04], [-4.35, 0.235, 14.018], [-11.49, 2.009, 14.073], [0.011, 6.098, 14.094], [-8.489, 5.648, 14.278], [-10.612, 6.103, 15.505], [-7.572, 3.368, 15.651], [-4.098, 4.56, 15.918], [-12.133, 3.992, 15.637], [-1.666, 3.399, 15.74], [-1.904, 6.048, 15.836], [-6.529, 5.752, 15.928], [-5.009, 2.159, 16.129], [-9.941, 2.546, 16.092], [-10.939, 3.896, 18.081], [-7.538, 0.732, 18.025], [-4.431, 4.016, 18.444], [-1.268, 0.807, 18.098], [-0.648, 3.36, 18.09], [-10.311, 0.407, 18.0], [-7.121, 3.36, 18.16], [-4.014, 0.448, 17.893], [-9.324, 2.261, 19.606], [-6.185, 5.37, 19.756], [-2.928, 2.169, 19.636], [-12.652, 5.316, 19.578], [-12.062, 1.744, 19.49], [-8.866, 4.906, 19.513], [-5.602, 1.809, 19.721], [-2.274, 4.839, 19.702], [-12.584, 2.246, 21.896], [-9.38, 5.382, 21.915], [-6.091, 2.276, 22.137], [-2.826, 5.35, 22.08], [-2.284, 1.824, 21.993], [-12.125, 4.911, 22.0], [-8.811, 1.845, 22.012], [-5.575, 4.887, 22.107], [-10.99, 0.752, 23.407], [-7.84, 3.832, 23.501], [-4.504, 0.682, 23.615], [-1.205, 3.792, 23.5], [-0.731, 0.32, 23.519], [-10.501, 3.379, 23.431], [-7.308, 0.274, 23.6], [-3.924, 3.262, 23.502]]}}, {"contact_face": "(111)", "contact_strains_percent": [3.3, -1.7], "area_angstrom2": 106.4, "formula": "Ga110Sb52", "electron_barrier_eV": 0.52, "hole_barrier_eV": 0.01, "interface_energy_J_per_m2": 0.55, "k_mesh": [4, 2, 1], "largest_force_eV_per_angstrom": 0.047, "relaxation_settled": true, "thickest_mixed_layer_angstrom": 0.0, "contact_atoms": 59, "contact_atoms_over_3.6_angstrom_from_the_semiconductors": 42, "structure_from_the_learned_potential": {"lattice_angstrom": [[8.672, 0.0, 0.0], [0.0, 12.264, 0.0], [4.234, 5.468, 39.331]], "species": ["Ga", "Ga", "Ga", "Ga", "Ga", "Ga", "Ga", "Ga", "Ga", "Ga", "Ga", "Ga", "Ga", "Ga", "Ga", "Ga", "Ga", "Ga", "Ga", "Ga", "Sb", "Sb", "Ga", "Sb", "Sb", "Sb", "Sb", "Sb", "Ga", "Ga", "Sb", "Ga", "Ga", "Ga", "Ga", "Ga", "Ga", "Sb", "Sb", "Sb", "Sb", "Sb", "Sb", "Sb", "Sb", "Ga", "Ga", "Ga", "Ga", "Sb", "Sb", "Sb", "Sb", "Ga", "Ga", "Ga", "Ga", "Sb", "Sb", "Sb", "Sb", "Ga", "Ga", "Ga", "Ga", "Sb", "Sb", "Sb", "Sb", "Ga", "Ga", "Ga", "Ga", "Sb", "Sb", "Sb", "Sb", "Ga", "Ga", "Ga", "Ga", "Sb", "Sb", "Sb", "Sb", "Ga", "Ga", "Ga", "Ga", "Ga", "Sb", "Sb", "Ga", "Sb", "Sb", "Ga", "Ga", "Ga", "Sb", "Ga", "Ga", "Sb", "Sb", "Ga", "Sb", "Ga", "Sb", "Ga", "Sb", "Ga", "Sb", "Sb", "Ga", "Ga", "Sb", "Sb", "Sb", "Ga", "Ga", "Sb", "Ga", "Ga", "Ga", "Ga", "Ga", "Ga", "Ga", "Ga", "Ga", "Ga", "Ga", "Ga", "Ga", "Ga", "Ga", "Ga", "Ga", "Ga", "Ga", "Ga", "Ga", "Ga", "Ga", "Ga", "Ga", "Ga", "Ga", "Ga", "Ga", "Ga", "Ga", "Ga", "Ga", "Ga", "Ga", "Ga", "Ga", "Ga", "Ga", "Ga", "Ga", "Ga"], "cartesian_positions_angstrom": [[3.56, 5.354, -16.65], [9.098, 3.15, -15.661], [5.493, 10.833, -16.649], [2.188, 11.223, -15.742], [1.742, 7.016, -15.538], [6.278, 6.948, -15.893], [8.409, 0.503, -15.826], [4.467, 0.74, -15.524], [0.015, 10.801, -14.15], [0.854, 5.109, -14.088], [6.911, 4.615, -15.029], [6.551, 9.252, -14.087], [4.452, 10.79, -14.005], [2.192, 9.193, -14.049], [4.2, 5.072, -14.202], [2.62, 2.98, -14.076], [5.374, 2.715, -14.1], [-0.034, 12.202, -12.081], [8.78, 6.135, -11.969], [4.351, 12.116, -11.89], [2.198, 7.798, -11.784], [6.577, 7.65, -11.932], [4.332, 6.227, -12.009], [2.19, 1.419, -11.948], [6.434, 1.497, -11.961], [8.688, 4.584, -9.807], [8.646, 10.793, -9.773], [4.321, 4.626, -9.849], [2.18, 3.035, -9.811], [6.486, 3.084, -9.822], [4.373, 10.696, -9.676], [2.15, 9.29, -9.636], [6.545, 9.166, -9.744], [8.67, 6.098, -7.611], [4.36, 12.291, -7.571], [4.333, 6.11, -7.623], [8.666, 12.292, -7.587], [2.157, 7.648, -7.567], [6.509, 1.576, -7.61], [6.512, 7.639, -7.58], [2.18, 1.545, -7.599], [0.0, 10.731, -5.42], [0.0, 4.599, -5.42], [4.336, 10.731, -5.42], [4.336, 4.599, -5.42], [2.168, 3.066, -5.42], [2.168, 9.198, -5.42], [6.504, 3.066, -5.42], [6.504, 9.198, -5.42], [2.168, 1.533, -3.252], [2.168, 7.665, -3.252], [6.504, 1.533, -3.252], [6.504, 7.665, -3.252], [4.336, 6.132, -3.252], [4.336, 0.0, -3.252], [0.0, 6.132, -3.252], [0.0, 0.0, -3.252], [4.336, 4.599, -1.084], [4.336, 10.731, -1.084], [0.0, 4.599, -1.084], [0.0, 10.731, -1.084], [6.504, 9.198, -1.084], [6.504, 3.066, -1.084], [2.168, 9.198, -1.084], [2.168, 3.066, -1.084], [6.504, 7.665, 1.084], [6.504, 1.533, 1.084], [2.168, 7.665, 1.084], [2.168, 1.533, 1.084], [0.0, 0.0, 1.084], [0.0, 6.132, 1.084], [4.336, 0.0, 1.084], [4.336, 6.132, 1.084], [0.0, 10.731, 3.252], [0.0, 4.599, 3.252], [4.336, 10.731, 3.252], [4.336, 4.599, 3.252], [2.168, 3.066, 3.252], [2.168, 9.198, 3.252], [6.504, 3.066, 3.252], [6.504, 9.198, 3.252], [2.168, 1.533, 5.42], [2.168, 7.665, 5.42], [6.504, 1.533, 5.42], [6.504, 7.665, 5.42], [4.336, 6.132, 5.42], [4.336, 0.0, 5.42], [0.0, 6.132, 5.42], [0.0, 0.0, 5.42], [2.165, 3.068, 7.594], [4.335, 4.599, 7.596], [8.67, 10.738, 7.592], [6.503, 9.196, 7.591], [4.331, 10.733, 7.588], [8.667, 4.598, 7.602], [2.162, 9.198, 7.585], [6.501, 3.064, 7.589], [8.674, 0.014, 9.76], [2.164, 1.558, 9.779], [4.334, 6.125, 9.778], [4.322, 12.27, 9.757], [6.504, 7.658, 9.756], [2.158, 7.644, 9.738], [8.664, 6.114, 9.797], [6.494, 1.538, 9.76], [6.514, 9.212, 11.901], [0.019, 10.73, 11.911], [2.159, 9.162, 11.899], [4.322, 10.708, 11.9], [2.166, 3.075, 11.981], [4.321, 4.633, 11.985], [8.65, 4.596, 11.999], [6.473, 3.084, 11.927], [4.348, 6.125, 14.215], [2.197, 1.511, 14.129], [6.482, 7.746, 14.112], [2.138, 7.642, 14.102], [8.685, 12.236, 14.101], [4.344, 12.2, 14.088], [6.501, 1.486, 14.031], [8.583, 6.101, 14.216], [2.387, 2.964, 16.369], [4.66, 4.889, 16.39], [7.366, 5.109, 16.555], [8.639, 10.933, 16.19], [1.327, 5.266, 16.317], [4.318, 10.818, 16.108], [6.459, 9.401, 16.24], [2.126, 9.409, 16.117], [6.456, 2.656, 16.407], [4.378, 2.382, 17.819], [4.153, 8.716, 17.768], [8.528, 8.772, 17.782], [0.149, 3.025, 17.642], [6.249, 7.105, 17.802], [1.906, 7.27, 17.775], [7.55, 0.611, 17.728], [3.695, -0.212, 18.224], [1.121, 11.548, 18.507], [6.095, 11.452, 19.354], [3.403, 5.193, 18.623], [7.65, 4.89, 19.319], [8.184, 9.907, 20.11], [3.841, 9.944, 20.057], [1.528, 3.929, 19.961], [5.378, 3.726, 19.922], [7.027, 7.419, 20.223], [2.696, 7.528, 20.215], [0.29, 1.539, 19.884], [4.584, 1.316, 20.408], [0.51, 6.255, 21.084], [4.676, 6.04, 20.913], [2.355, 0.275, 20.814], [6.929, 0.696, 21.345], [7.482, 3.199, 21.582], [3.551, 3.765, 21.992], [1.681, 10.097, 21.645], [5.893, 9.482, 21.542], [2.128, 7.723, 22.862], [6.449, 6.96, 22.781], [4.009, 1.779, 23.478], [8.431, 1.677, 23.669]]}, "structure_relaxed_in_r2scan": {"lattice_angstrom": [[8.672, 0.0, 0.0], [0.0, 12.264, 0.0], [4.26, 5.586, 39.402]], "species": ["Ga", "Ga", "Ga", "Ga", "Ga", "Ga", "Ga", "Ga", "Ga", "Ga", "Ga", "Ga", "Ga", "Ga", "Ga", "Ga", "Ga", "Ga", "Ga", "Ga", "Sb", "Sb", "Ga", "Sb", "Sb", "Sb", "Sb", "Sb", "Ga", "Ga", "Sb", "Ga", "Ga", "Ga", "Ga", "Ga", "Ga", "Sb", "Sb", "Sb", "Sb", "Sb", "Sb", "Sb", "Sb", "Ga", "Ga", "Ga", "Ga", "Sb", "Sb", "Sb", "Sb", "Ga", "Ga", "Ga", "Ga", "Sb", "Sb", "Sb", "Sb", "Ga", "Ga", "Ga", "Ga", "Sb", "Sb", "Sb", "Sb", "Ga", "Ga", "Ga", "Ga", "Sb", "Sb", "Sb", "Sb", "Ga", "Ga", "Ga", "Ga", "Sb", "Sb", "Sb", "Sb", "Ga", "Ga", "Ga", "Ga", "Ga", "Sb", "Sb", "Ga", "Sb", "Sb", "Ga", "Ga", "Ga", "Sb", "Ga", "Ga", "Sb", "Sb", "Ga", "Sb", "Ga", "Sb", "Ga", "Sb", "Ga", "Sb", "Sb", "Ga", "Ga", "Sb", "Sb", "Sb", "Ga", "Ga", "Sb", "Ga", "Ga", "Ga", "Ga", "Ga", "Ga", "Ga", "Ga", "Ga", "Ga", "Ga", "Ga", "Ga", "Ga", "Ga", "Ga", "Ga", "Ga", "Ga", "Ga", "Ga", "Ga", "Ga", "Ga", "Ga", "Ga", "Ga", "Ga", "Ga", "Ga", "Ga", "Ga", "Ga", "Ga", "Ga", "Ga", "Ga", "Ga", "Ga", "Ga", "Ga", "Ga"], "cartesian_positions_angstrom": [[3.72, 5.307, -16.762], [9.169, 3.165, -15.758], [5.561, 10.828, -16.603], [2.177, 11.215, -15.754], [1.824, 7.109, -15.546], [6.35, 7.067, -15.916], [8.377, 0.325, -15.895], [4.461, 0.746, -15.516], [0.049, 10.811, -14.043], [0.884, 5.162, -14.191], [6.872, 4.649, -15.237], [6.526, 9.233, -14.007], [4.494, 10.829, -13.993], [2.23, 9.245, -13.978], [4.054, 5.056, -14.245], [2.616, 2.901, -14.115], [5.402, 2.772, -14.109], [-0.078, 12.224, -12.019], [8.787, 6.104, -12.008], [4.327, 12.138, -11.869], [2.192, 7.79, -11.774], [6.569, 7.619, -11.909], [4.314, 6.195, -12.032], [2.16, 1.434, -11.943], [6.401, 1.526, -11.947], [8.678, 4.586, -9.814], [8.629, 10.788, -9.751], [4.308, 4.626, -9.847], [2.169, 3.045, -9.796], [6.473, 3.093, -9.796], [4.363, 10.692, -9.677], [2.138, 9.289, -9.625], [6.533, 9.156, -9.728], [8.667, 6.096, -7.611], [4.354, 12.287, -7.568], [4.323, 6.113, -7.621], [8.655, 12.295, -7.574], [2.148, 7.646, -7.562], [6.501, 1.574, -7.604], [6.508, 7.631, -7.573], [2.172, 1.538, -7.601], [0.0, 10.731, -5.42], [0.0, 4.599, -5.42], [4.336, 10.731, -5.42], [4.336, 4.599, -5.42], [2.168, 3.066, -5.42], [2.168, 9.198, -5.42], [6.504, 3.066, -5.42], [6.504, 9.198, -5.42], [2.168, 1.533, -3.252], [2.168, 7.665, -3.252], [6.504, 1.533, -3.252], [6.504, 7.665, -3.252], [4.336, 6.132, -3.252], [4.336, 0.0, -3.252], [0.0, 6.132, -3.252], [0.0, 0.0, -3.252], [4.336, 4.599, -1.084], [4.336, 10.731, -1.084], [0.0, 4.599, -1.084], [0.0, 10.731, -1.084], [6.504, 9.198, -1.084], [6.504, 3.066, -1.084], [2.168, 9.198, -1.084], [2.168, 3.066, -1.084], [6.504, 7.665, 1.084], [6.504, 1.533, 1.084], [2.168, 7.665, 1.084], [2.168, 1.533, 1.084], [0.0, 0.0, 1.084], [0.0, 6.132, 1.084], [4.336, 0.0, 1.084], [4.336, 6.132, 1.084], [0.0, 10.731, 3.252], [0.0, 4.599, 3.252], [4.336, 10.731, 3.252], [4.336, 4.599, 3.252], [2.168, 3.066, 3.252], [2.168, 9.198, 3.252], [6.504, 3.066, 3.252], [6.504, 9.198, 3.252], [2.168, 1.533, 5.42], [2.168, 7.665, 5.42], [6.504, 1.533, 5.42], [6.504, 7.665, 5.42], [4.336, 6.132, 5.42], [4.336, 0.0, 5.42], [0.0, 6.132, 5.42], [0.0, 0.0, 5.42], [2.166, 3.068, 7.593], [4.336, 4.599, 7.596], [8.67, 10.74, 7.595], [6.502, 9.204, 7.583], [4.33, 10.733, 7.585], [8.667, 4.596, 7.598], [2.161, 9.204, 7.576], [6.5, 3.064, 7.583], [8.679, 0.018, 9.763], [2.166, 1.563, 9.784], [4.332, 6.126, 9.775], [4.318, 12.27, 9.749], [6.502, 7.658, 9.742], [2.16, 7.645, 9.722], [8.663, 6.12, 9.78], [6.495, 1.532, 9.748], [6.508, 9.231, 11.866], [0.015, 10.742, 11.927], [2.151, 9.176, 11.864], [4.315, 10.718, 11.901], [2.166, 3.088, 11.978], [4.332, 4.632, 11.981], [8.652, 4.603, 11.98], [6.482, 3.084, 11.897], [4.372, 6.137, 14.195], [2.189, 1.537, 14.138], [6.5, 7.776, 14.085], [2.146, 7.64, 14.056], [8.677, 12.248, 14.125], [4.326, 12.208, 14.093], [6.491, 1.49, 13.999], [8.583, 6.098, 14.193], [2.339, 2.866, 16.459], [4.663, 4.938, 16.4], [7.448, 5.09, 16.521], [8.736, 10.934, 16.24], [1.44, 5.268, 16.281], [4.301, 10.866, 16.138], [6.426, 9.368, 16.255], [2.086, 9.327, 16.12], [6.427, 2.687, 16.344], [4.42, 2.298, 17.789], [4.139, 8.669, 17.71], [8.452, 8.685, 17.774], [0.097, 2.95, 17.66], [6.173, 7.006, 17.71], [1.868, 7.233, 17.804], [7.5, 0.586, 17.651], [3.662, -0.244, 18.304], [1.08, 11.57, 18.625], [6.149, 11.477, 19.388], [3.379, 5.191, 18.684], [7.694, 4.878, 19.314], [8.302, 9.777, 20.142], [3.957, 9.842, 19.959], [1.549, 3.847, 20.079], [5.386, 3.79, 19.928], [6.938, 7.369, 20.14], [2.516, 7.532, 20.298], [0.213, 1.537, 19.922], [4.59, 1.38, 20.397], [0.396, 6.234, 21.184], [4.589, 6.109, 20.942], [2.339, 0.341, 20.874], [6.887, 0.741, 21.427], [7.518, 3.303, 21.638], [3.589, 3.675, 21.94], [1.857, 9.998, 21.511], [5.997, 9.518, 21.455], [2.247, 7.751, 22.998], [6.478, 7.021, 22.772], [4.069, 1.976, 23.733], [8.46, 1.843, 23.766]]}}, {"contact_face": "(110)", "contact_strains_percent": [3.3, -3.1], "area_angstrom2": 79.8, "formula": "Ga95Sb36", "electron_barrier_eV": 0.56, "hole_barrier_eV": -0.02, "interface_energy_J_per_m2": 0.61, "k_mesh": [4, 2, 1], "largest_force_eV_per_angstrom": 0.069, "relaxation_settled": true, "thickest_mixed_layer_angstrom": 0.0, "contact_atoms": 59, "contact_atoms_over_3.6_angstrom_from_the_semiconductors": 47, "structure_from_the_learned_potential": {"lattice_angstrom": [[0.0, 6.132, 0.0], [-13.008, 0.0, 0.0], [-1.094, -0.697, 41.102]], "species": ["Ga", "Ga", "Ga", "Ga", "Ga", "Ga", "Ga", "Ga", "Ga", "Ga", "Ga", "Ga", "Ga", "Ga", "Ga", "Sb", "Ga", "Sb", "Ga", "Sb", "Sb", "Ga", "Ga", "Sb", "Sb", "Ga", "Ga", "Sb", "Sb", "Ga", "Ga", "Sb", "Sb", "Sb", "Sb", "Ga", "Ga", "Ga", "Sb", "Sb", "Sb", "Ga", "Ga", "Ga", "Sb", "Sb", "Sb", "Ga", "Ga", "Ga", "Sb", "Sb", "Sb", "Ga", "Ga", "Ga", "Sb", "Sb", "Sb", "Ga", "Ga", "Ga", "Sb", "Sb", "Sb", "Ga", "Ga", "Ga", "Sb", "Ga", "Ga", "Sb", "Sb", "Ga", "Sb", "Ga", "Ga", "Ga", "Sb", "Sb", "Sb", "Sb", "Ga", "Sb", "Ga", "Ga", "Ga", "Ga", "Ga", "Ga", "Ga", "Ga", "Ga", "Ga", "Ga", "Ga", "Ga", "Ga", "Ga", "Ga", "Ga", "Ga", "Ga", "Ga", "Ga", "Ga", "Ga", "Ga", "Ga", "Ga", "Ga", "Ga", "Ga", "Ga", "Ga", "Ga", "Ga", "Ga", "Ga", "Ga", "Ga", "Ga", "Ga", "Ga", "Ga", "Ga", "Ga", "Ga", "Ga", "Ga", "Ga"], "cartesian_positions_angstrom": [[-2.228, 3.044, -16.456], [-11.954, 0.041, -16.056], [-8.438, 2.97, -16.13], [-5.074, 6.102, -16.079], [-7.408, 0.679, -15.359], [-10.705, 4.108, -15.261], [-1.452, 0.711, -15.391], [-4.643, 3.571, -15.542], [-12.198, 2.267, -14.359], [-8.472, 4.829, -14.204], [-6.634, 3.002, -14.172], [-3.206, 5.352, -14.227], [-12.981, 4.878, -13.89], [-1.8, 3.048, -13.912], [-8.715, 6.086, -12.073], [-10.876, 1.56, -12.033], [-4.255, 6.1, -12.075], [-6.486, 1.47, -11.998], [-12.966, 6.125, -11.764], [-2.133, 1.558, -11.749], [-8.666, 4.611, -9.83], [-10.824, 3.063, -9.813], [-6.495, 3.054, -9.829], [-4.348, 4.638, -9.82], [-12.99, 4.584, -9.651], [-2.18, 3.135, -9.651], [-8.659, 6.109, -7.619], [-10.809, 1.546, -7.61], [-6.512, 1.552, -7.615], [-4.363, 6.128, -7.608], [-12.983, 0.038, -7.548], [-2.182, 1.521, -7.559], [0.0, 4.599, -5.42], [-8.672, 4.599, -5.42], [-4.336, 4.599, -5.42], [-10.84, 3.066, -5.42], [-6.504, 3.066, -5.42], [-2.168, 3.066, -5.42], [-10.84, 1.533, -3.252], [-6.504, 1.533, -3.252], [-2.168, 1.533, -3.252], [-8.672, 0.0, -3.252], [-4.336, 0.0, -3.252], [0.0, 0.0, -3.252], [-8.672, 4.599, -1.084], [-4.336, 4.599, -1.084], [0.0, 4.599, -1.084], [-6.504, 3.066, -1.084], [-2.168, 3.066, -1.084], [-10.84, 3.066, -1.084], [-6.504, 1.533, 1.084], [-2.168, 1.533, 1.084], [-10.84, 1.533, 1.084], [-4.336, 0.0, 1.084], [0.0, 0.0, 1.084], [-8.672, 0.0, 1.084], [-4.336, 4.599, 3.252], [0.0, 4.599, 3.252], [-8.672, 4.599, 3.252], [-2.168, 3.066, 3.252], [-10.84, 3.066, 3.252], [-6.504, 3.066, 3.252], [-2.168, 1.533, 5.42], [-10.84, 1.533, 5.42], [-6.504, 1.533, 5.42], [0.0, 0.0, 5.42], [-8.672, 0.0, 5.42], [-4.336, 0.0, 5.42], [-4.334, 4.61, 7.617], [-6.482, 3.061, 7.594], [-2.2, 3.043, 7.62], [-8.661, 4.6, 7.581], [-13.034, 4.593, 7.579], [-10.843, 3.087, 7.573], [-6.437, 1.529, 9.759], [-4.337, 6.034, 9.882], [-8.627, 0.054, 9.72], [-0.05, 0.071, 9.69], [-2.23, 1.538, 9.827], [-10.848, 1.535, 9.714], [-4.366, 4.579, 12.156], [-8.656, 4.555, 11.787], [-6.553, 2.932, 12.016], [-0.062, 4.644, 11.802], [-2.177, 3.036, 12.046], [-10.876, 3.13, 11.812], [-6.849, 1.459, 14.009], [-3.593, 6.045, 14.41], [-1.834, 1.967, 14.33], [-7.857, 5.317, 14.192], [-0.776, 5.688, 14.157], [-10.853, 2.306, 14.072], [-9.565, 0.685, 15.462], [-12.395, 1.066, 15.757], [-7.258, 3.325, 15.795], [0.337, 3.654, 15.412], [-5.323, 1.046, 16.023], [-9.933, 4.258, 15.616], [-2.37, 4.303, 15.891], [-6.478, 5.369, 17.261], [-3.054, 2.096, 16.906], [-12.93, 5.354, 17.396], [-9.412, 2.455, 17.362], [-5.575, 2.935, 17.913], [-2.419, -0.148, 17.939], [-12.14, 2.822, 17.898], [-8.995, -0.195, 17.876], [-7.611, 2.128, 19.23], [-4.481, 5.121, 19.076], [-1.234, 2.059, 19.086], [-10.988, 5.179, 19.234], [-7.014, 5.764, 19.837], [-3.66, 2.714, 19.791], [-0.496, 5.836, 19.974], [-10.261, 2.695, 19.851], [-8.046, 3.925, 21.153], [-4.76, 0.82, 20.99], [-1.476, 3.833, 21.049], [-11.272, 0.851, 21.203], [-7.349, 1.455, 21.809], [-4.019, 4.493, 21.739], [-0.705, 1.515, 21.943], [-10.554, 4.509, 21.826], [-9.358, 0.497, 23.039], [-6.072, 3.646, 22.955], [-2.805, 0.496, 22.891], [-12.552, 3.682, 23.111], [-8.544, 4.28, 23.824], [-5.393, 1.103, 23.566], [-2.086, 4.272, 23.683], [-11.88, 1.327, 24.043]]}, "structure_relaxed_in_r2scan": {"lattice_angstrom": [[0.0, 6.132, 0.0], [-13.008, 0.0, 0.0], [-1.09, -0.74, 41.116]], "species": ["Ga", "Ga", "Ga", "Ga", "Ga", "Ga", "Ga", "Ga", "Ga", "Ga", "Ga", "Ga", "Ga", "Ga", "Ga", "Sb", "Ga", "Sb", "Ga", "Sb", "Sb", "Ga", "Ga", "Sb", "Sb", "Ga", "Ga", "Sb", "Sb", "Ga", "Ga", "Sb", "Sb", "Sb", "Sb", "Ga", "Ga", "Ga", "Sb", "Sb", "Sb", "Ga", "Ga", "Ga", "Sb", "Sb", "Sb", "Ga", "Ga", "Ga", "Sb", "Sb", "Sb", "Ga", "Ga", "Ga", "Sb", "Sb", "Sb", "Ga", "Ga", "Ga", "Sb", "Sb", "Sb", "Ga", "Ga", "Ga", "Sb", "Ga", "Ga", "Sb", "Sb", "Ga", "Sb", "Ga", "Ga", "Ga", "Sb", "Sb", "Sb", "Sb", "Ga", "Sb", "Ga", "Ga", "Ga", "Ga", "Ga", "Ga", "Ga", "Ga", "Ga", "Ga", "Ga", "Ga", "Ga", "Ga", "Ga", "Ga", "Ga", "Ga", "Ga", "Ga", "Ga", "Ga", "Ga", "Ga", "Ga", "Ga", "Ga", "Ga", "Ga", "Ga", "Ga", "Ga", "Ga", "Ga", "Ga", "Ga", "Ga", "Ga", "Ga", "Ga", "Ga", "Ga", "Ga", "Ga", "Ga", "Ga", "Ga"], "cartesian_positions_angstrom": [[-2.222, 3.127, -16.42], [-11.936, 0.138, -16.026], [-8.413, 3.036, -16.126], [-5.104, 6.108, -16.099], [-7.525, 0.671, -15.414], [-10.684, 4.207, -15.256], [-1.531, 0.694, -15.439], [-4.737, 3.56, -15.594], [-12.093, 2.298, -14.351], [-8.464, 4.847, -14.145], [-6.683, 2.975, -14.164], [-3.21, 5.254, -14.287], [-12.976, 4.904, -13.896], [-1.676, 2.978, -13.912], [-8.718, 6.054, -12.006], [-10.865, 1.56, -12.012], [-4.236, 6.06, -12.105], [-6.483, 1.446, -12.006], [-12.969, 6.14, -11.756], [-2.138, 1.549, -11.742], [-8.664, 4.596, -9.787], [-10.829, 3.063, -9.792], [-6.493, 3.04, -9.831], [-4.349, 4.628, -9.831], [-12.997, 4.576, -9.664], [-2.188, 3.127, -9.642], [-8.657, 6.118, -7.599], [-10.813, 1.536, -7.608], [-6.506, 1.55, -7.616], [-4.364, 6.122, -7.61], [-12.988, 0.027, -7.553], [-2.182, 1.512, -7.56], [0.0, 4.599, -5.42], [-8.672, 4.599, -5.42], [-4.336, 4.599, -5.42], [-10.84, 3.066, -5.42], [-6.504, 3.066, -5.42], [-2.168, 3.066, -5.42], [-10.84, 1.533, -3.252], [-6.504, 1.533, -3.252], [-2.168, 1.533, -3.252], [-8.672, 0.0, -3.252], [-4.336, 0.0, -3.252], [0.0, 0.0, -3.252], [-8.672, 4.599, -1.084], [-4.336, 4.599, -1.084], [0.0, 4.599, -1.084], [-6.504, 3.066, -1.084], [-2.168, 3.066, -1.084], [-10.84, 3.066, -1.084], [-6.504, 1.533, 1.084], [-2.168, 1.533, 1.084], [-10.84, 1.533, 1.084], [-4.336, 0.0, 1.084], [0.0, 0.0, 1.084], [-8.672, 0.0, 1.084], [-4.336, 4.599, 3.252], [0.0, 4.599, 3.252], [-8.672, 4.599, 3.252], [-2.168, 3.066, 3.252], [-10.84, 3.066, 3.252], [-6.504, 3.066, 3.252], [-2.168, 1.533, 5.42], [-10.84, 1.533, 5.42], [-6.504, 1.533, 5.42], [0.0, 0.0, 5.42], [-8.672, 0.0, 5.42], [-4.336, 0.0, 5.42], [-4.34, 4.611, 7.616], [-6.491, 3.07, 7.585], [-2.208, 3.045, 7.616], [-8.668, 4.604, 7.583], [-13.043, 4.593, 7.582], [-10.851, 3.094, 7.566], [-6.45, 1.53, 9.745], [-4.355, 6.032, 9.877], [-8.641, 0.061, 9.715], [-0.062, 0.082, 9.683], [-2.251, 1.538, 9.823], [-10.861, 1.537, 9.698], [-4.398, 4.586, 12.158], [-8.687, 4.557, 11.783], [-6.59, 2.916, 12.005], [-0.088, 4.646, 11.797], [-2.202, 3.036, 12.045], [-10.911, 3.109, 11.802], [-6.902, 1.46, 14.003], [-3.501, 6.033, 14.398], [-1.762, 2.029, 14.334], [-7.833, 5.291, 14.17], [-0.704, 5.735, 14.16], [-10.868, 2.254, 14.052], [-9.404, 0.779, 15.442], [-12.296, 0.993, 15.786], [-7.253, 3.34, 15.829], [0.356, 3.641, 15.422], [-5.325, 1.017, 15.97], [-9.951, 4.308, 15.62], [-2.328, 4.267, 15.904], [-6.414, 5.372, 17.288], [-3.062, 2.056, 16.89], [-12.903, 5.293, 17.421], [-9.432, 2.502, 17.372], [-5.544, 2.901, 17.875], [-2.397, -0.163, 17.916], [-12.147, 2.726, 17.866], [-8.982, -0.206, 17.854], [-7.606, 2.168, 19.225], [-4.464, 5.153, 19.094], [-1.254, 2.06, 19.074], [-10.953, 5.209, 19.255], [-7.053, 5.796, 19.834], [-3.702, 2.706, 19.786], [-0.549, 5.848, 19.994], [-10.304, 2.709, 19.845], [-7.992, 3.905, 21.132], [-4.708, 0.79, 21.007], [-1.423, 3.79, 21.051], [-11.245, 0.831, 21.181], [-7.357, 1.401, 21.814], [-4.0, 4.439, 21.727], [-0.688, 1.494, 21.951], [-10.587, 4.481, 21.798], [-9.4, 0.521, 23.054], [-6.083, 3.663, 22.986], [-2.828, 0.552, 22.918], [-12.57, 3.746, 23.147], [-8.607, 4.265, 23.735], [-5.399, 1.119, 23.594], [-2.08, 4.307, 23.681], [-11.925, 1.406, 24.074]]}}, {"contact_face": "(201)", "contact_strains_percent": [5.3, -1.1], "area_angstrom2": 79.8, "formula": "Ga86Sb39", "electron_barrier_eV": 0.47, "hole_barrier_eV": 0.07, "interface_energy_J_per_m2": 0.58, "k_mesh": [4, 4, 1], "largest_force_eV_per_angstrom": 0.04, "relaxation_settled": true, "thickest_mixed_layer_angstrom": 0.0, "contact_atoms": 47, "contact_atoms_over_3.6_angstrom_from_the_semiconductors": 33, "structure_from_the_learned_potential": {"lattice_angstrom": [[4.336, 6.132, 0.0], [-8.672, 6.132, 0.0], [4.698, -1.086, 40.155]], "species": ["Ga", "Ga", "Ga", "Ga", "Ga", "Ga", "Ga", "Ga", "Ga", "Ga", "Ga", "Ga", "Ga", "Ga", "Ga", "Sb", "Ga", "Sb", "Ga", "Sb", "Sb", "Sb", "Ga", "Ga", "Ga", "Sb", "Ga", "Sb", "Sb", "Sb", "Ga", "Ga", "Sb", "Sb", "Sb", "Ga", "Ga", "Ga", "Sb", "Sb", "Sb", "Ga", "Ga", "Ga", "Sb", "Sb", "Sb", "Ga", "Ga", "Ga", "Sb", "Sb", "Sb", "Ga", "Ga", "Ga", "Sb", "Sb", "Sb", "Ga", "Ga", "Ga", "Sb", "Sb", "Sb", "Ga", "Ga", "Ga", "Sb", "Ga", "Sb", "Ga", "Sb", "Ga", "Ga", "Sb", "Ga", "Sb", "Ga", "Sb", "Ga", "Sb", "Sb", "Ga", "Ga", "Sb", "Sb", "Ga", "Sb", "Ga", "Sb", "Ga", "Ga", "Ga", "Ga", "Ga", "Ga", "Ga", "Ga", "Ga", "Ga", "Ga", "Ga", "Ga", "Ga", "Ga", "Ga", "Ga", "Ga", "Ga", "Ga", "Ga", "Ga", "Ga", "Ga", "Ga", "Ga", "Ga", "Ga", "Ga", "Ga", "Ga", "Ga", "Ga", "Ga"], "cartesian_positions_angstrom": [[-3.017, 7.673, -16.676], [-1.335, 1.064, -15.632], [-0.539, 6.899, -16.252], [0.319, 3.203, -15.653], [-1.39, 9.54, -15.849], [-6.999, 7.174, -16.164], [-4.792, 6.695, -15.036], [1.766, 5.314, -14.29], [-2.145, 3.106, -14.176], [-3.269, 8.755, -14.162], [-0.761, 5.268, -14.297], [-6.08, 8.964, -14.113], [-4.316, 11.068, -14.122], [-4.348, 4.385, -13.962], [0.086, 6.168, -12.037], [-2.088, 1.63, -11.912], [4.387, 6.174, -11.982], [-2.225, 7.595, -11.968], [-4.362, 5.955, -11.961], [-6.442, 7.651, -11.835], [0.017, 4.645, -9.821], [-4.316, 10.757, -9.801], [-2.2, 9.148, -9.781], [2.188, 3.111, -9.728], [-2.151, 3.104, -9.719], [-4.366, 4.541, -9.725], [0.009, 6.138, -7.607], [2.189, 7.666, -7.583], [-6.499, 7.678, -7.582], [-2.179, 7.649, -7.59], [-4.318, 12.26, -7.601], [-4.347, 6.12, -7.593], [-4.336, 4.599, -5.42], [-4.336, 10.731, -5.42], [0.0, 4.599, -5.42], [-2.168, 9.198, -5.42], [-6.504, 9.198, -5.42], [-2.168, 3.066, -5.42], [-2.168, 7.665, -3.252], [-6.504, 7.665, -3.252], [-2.168, 1.533, -3.252], [-4.336, 6.132, -3.252], [-4.336, 12.264, -3.252], [0.0, 6.132, -3.252], [-4.336, 4.599, -1.084], [-4.336, 10.731, -1.084], [0.0, 4.599, -1.084], [-2.168, 9.198, -1.084], [-6.504, 9.198, -1.084], [-2.168, 3.066, -1.084], [-2.168, 7.665, 1.084], [-6.504, 7.665, 1.084], [-2.168, 1.533, 1.084], [-4.336, 6.132, 1.084], [4.336, 6.132, 1.084], [0.0, 6.132, 1.084], [-4.336, 4.599, 3.252], [-4.336, 10.731, 3.252], [0.0, 4.599, 3.252], [-2.168, 9.198, 3.252], [-6.504, 9.198, 3.252], [-2.168, 3.066, 3.252], [-2.168, 7.665, 5.42], [-6.504, 7.665, 5.42], [-2.168, 1.533, 5.42], [-4.336, 6.132, 5.42], [4.336, 6.132, 5.42], [0.0, 6.132, 5.42], [-4.336, 10.741, 7.599], [-6.502, 9.198, 7.596], [-4.343, 4.598, 7.588], [-2.175, 9.196, 7.59], [-0.003, 4.598, 7.593], [-2.173, 3.065, 7.59], [-4.332, 12.276, 9.779], [-6.499, 7.68, 9.776], [-4.345, 6.12, 9.768], [-2.181, 7.664, 9.755], [-0.013, 6.129, 9.769], [2.159, 7.664, 9.754], [2.177, 3.1, 11.945], [-4.328, 10.765, 11.963], [-4.355, 4.601, 11.943], [-2.184, 9.196, 11.927], [-2.192, 3.043, 11.936], [-0.02, 4.582, 11.936], [-6.487, 7.744, 14.136], [0.07, -0.006, 14.182], [-2.216, 7.627, 14.066], [-4.378, 6.085, 14.174], [-2.16, 1.482, 14.096], [-0.028, 6.105, 14.115], [-3.747, 11.009, 16.282], [-4.482, 4.522, 16.09], [-1.936, 8.981, 16.345], [1.931, 3.052, 16.481], [-0.342, 4.828, 16.244], [-2.352, 3.122, 16.208], [-5.36, 6.525, 17.44], [-4.261, 8.803, 17.623], [1.543, 7.335, 17.802], [-1.469, 6.919, 17.792], [-7.807, 6.762, 18.221], [3.176, 5.069, 18.363], [-3.109, 5.066, 18.328], [-0.347, 2.883, 18.014], [-2.327, 8.93, 19.546], [-5.55, 5.033, 19.654], [0.588, 5.15, 18.817], [-4.955, 9.208, 20.131], [-2.412, 3.02, 19.826], [-6.504, 7.33, 20.548], [-0.108, 7.541, 19.975], [3.005, 5.273, 21.328], [-3.4, 5.134, 21.215], [-2.775, 7.523, 21.76], [-0.408, 1.4, 20.638], [-5.956, 5.27, 22.232], [0.42, 5.308, 21.401], [-3.657, 9.909, 22.406], [-1.229, 3.583, 22.116], [-7.242, 7.681, 23.078], [-0.353, 7.77, 22.542], [-3.662, 3.796, 23.484], [1.852, 3.961, 23.843]]}, "structure_relaxed_in_r2scan": {"lattice_angstrom": [[4.336, 6.132, 0.0], [-8.672, 6.132, 0.0], [4.92, -0.884, 40.09]], "species": ["Ga", "Ga", "Ga", "Ga", "Ga", "Ga", "Ga", "Ga", "Ga", "Ga", "Ga", "Ga", "Ga", "Ga", "Ga", "Sb", "Ga", "Sb", "Ga", "Sb", "Sb", "Sb", "Ga", "Ga", "Ga", "Sb", "Ga", "Sb", "Sb", "Sb", "Ga", "Ga", "Sb", "Sb", "Sb", "Ga", "Ga", "Ga", "Sb", "Sb", "Sb", "Ga", "Ga", "Ga", "Sb", "Sb", "Sb", "Ga", "Ga", "Ga", "Sb", "Sb", "Sb", "Ga", "Ga", "Ga", "Sb", "Sb", "Sb", "Ga", "Ga", "Ga", "Sb", "Sb", "Sb", "Ga", "Ga", "Ga", "Sb", "Ga", "Sb", "Ga", "Sb", "Ga", "Ga", "Sb", "Ga", "Sb", "Ga", "Sb", "Ga", "Sb", "Sb", "Ga", "Ga", "Sb", "Sb", "Ga", "Sb", "Ga", "Sb", "Ga", "Ga", "Ga", "Ga", "Ga", "Ga", "Ga", "Ga", "Ga", "Ga", "Ga", "Ga", "Ga", "Ga", "Ga", "Ga", "Ga", "Ga", "Ga", "Ga", "Ga", "Ga", "Ga", "Ga", "Ga", "Ga", "Ga", "Ga", "Ga", "Ga", "Ga", "Ga", "Ga", "Ga"], "cartesian_positions_angstrom": [[-2.828, 8.03, -17.128], [-1.444, 1.052, -15.578], [-0.69, 6.786, -16.154], [0.357, 3.06, -15.558], [-1.35, 9.589, -15.687], [-7.224, 6.763, -15.741], [-4.671, 6.819, -15.413], [1.896, 5.23, -14.253], [-2.162, 3.115, -14.134], [-3.206, 8.646, -14.177], [-0.65, 5.157, -14.237], [-5.993, 8.913, -14.118], [-4.171, 10.965, -14.099], [-4.202, 4.623, -14.0], [0.025, 6.153, -12.015], [-2.149, 1.618, -11.899], [4.344, 6.176, -12.003], [-2.243, 7.606, -11.91], [-4.355, 5.971, -11.889], [-6.441, 7.634, -11.836], [0.005, 4.639, -9.805], [-4.34, 10.782, -9.8], [-2.227, 9.182, -9.756], [2.18, 3.108, -9.736], [-2.157, 3.094, -9.702], [-4.37, 4.534, -9.689], [-0.0, 6.132, -7.604], [2.179, 7.661, -7.574], [-6.508, 7.684, -7.585], [-2.185, 7.654, -7.589], [-4.328, 12.263, -7.595], [-4.356, 6.131, -7.577], [-4.336, 4.599, -5.42], [-4.336, 10.731, -5.42], [0.0, 4.599, -5.42], [-2.168, 9.198, -5.42], [-6.504, 9.198, -5.42], [-2.168, 3.066, -5.42], [-2.168, 7.665, -3.252], [-6.504, 7.665, -3.252], [-2.168, 1.533, -3.252], [-4.336, 6.132, -3.252], [-4.336, 12.264, -3.252], [0.0, 6.132, -3.252], [-4.336, 4.599, -1.084], [-4.336, 10.731, -1.084], [0.0, 4.599, -1.084], [-2.168, 9.198, -1.084], [-6.504, 9.198, -1.084], [-2.168, 3.066, -1.084], [-2.168, 7.665, 1.084], [-6.504, 7.665, 1.084], [-2.168, 1.533, 1.084], [-4.336, 6.132, 1.084], [4.336, 6.132, 1.084], [0.0, 6.132, 1.084], [-4.336, 4.599, 3.252], [-4.336, 10.731, 3.252], [0.0, 4.599, 3.252], [-2.168, 9.198, 3.252], [-6.504, 9.198, 3.252], [-2.168, 3.066, 3.252], [-2.168, 7.665, 5.42], [-6.504, 7.665, 5.42], [-2.168, 1.533, 5.42], [-4.336, 6.132, 5.42], [4.336, 6.132, 5.42], [0.0, 6.132, 5.42], [-4.341, 10.734, 7.593], [-6.511, 9.195, 7.591], [-4.349, 4.598, 7.592], [-2.179, 9.187, 7.6], [-0.011, 4.597, 7.589], [-2.181, 3.063, 7.585], [-4.346, 12.267, 9.763], [-6.51, 7.666, 9.761], [-4.354, 6.111, 9.774], [-2.19, 7.657, 9.778], [-0.024, 6.121, 9.764], [2.149, 7.656, 9.743], [2.155, 3.085, 11.914], [-4.349, 10.742, 11.935], [-4.366, 4.59, 11.956], [-2.198, 9.187, 11.955], [-2.203, 3.044, 11.907], [-0.034, 4.586, 11.932], [-6.502, 7.681, 14.077], [0.011, -0.01, 14.131], [-2.245, 7.638, 14.135], [-4.375, 6.052, 14.197], [-2.181, 1.511, 14.077], [-0.051, 6.13, 14.098], [-3.907, 10.984, 16.224], [-4.473, 4.477, 16.128], [-2.037, 9.063, 16.398], [1.897, 3.117, 16.261], [-0.177, 4.751, 16.19], [-2.313, 3.122, 16.235], [-5.253, 6.538, 17.493], [-4.464, 8.905, 17.582], [1.406, 7.209, 17.651], [-1.317, 6.813, 17.775], [-7.718, 6.763, 18.077], [3.236, 5.188, 18.501], [-3.064, 5.061, 18.331], [-0.318, 2.838, 17.984], [-2.196, 9.0, 19.172], [-5.594, 5.118, 19.691], [0.647, 5.02, 18.881], [-4.755, 9.11, 20.173], [-2.39, 2.992, 19.729], [-6.547, 7.457, 20.601], [-0.04, 7.496, 20.04], [3.148, 5.237, 21.306], [-3.353, 5.17, 21.116], [-2.627, 7.524, 21.375], [-0.39, 1.427, 20.475], [-6.026, 5.405, 22.242], [0.471, 5.232, 21.457], [-3.56, 9.837, 22.469], [-1.377, 3.614, 22.108], [-7.044, 7.769, 23.268], [-0.449, 7.66, 22.687], [-3.974, 3.917, 23.328], [1.924, 4.155, 23.452]]}}], "notes_on_the_results": {"notes": ["at hole barriers under −0.07 eV the Fermi level is inside r²SCAN's own valence band, whose holes may hold the barrier up", "the calculated gap is 0.2 to 0.4 eV narrower than the measured one"]}, "run_times": ["structure search with the learned potential PET-MAD, 8 runs (125 to 183 atoms): 560 to 1,117 s each on 16 vCPUs (AMD EPYC, Intel Xeon).", "r²SCAN relaxation in our DFT code, 3 runs (125 to 133 atoms): 127 to 241 s each on 16 vCPUs (AMD EPYC).", "r²SCAN single point in our DFT code (133 atoms): 602 s on 16 vCPUs (AMD EPYC).", "r²SCAN relaxation in our DFT code (162 atoms): 230 s on 60 vCPUs (AMD EPYC).", "r²SCAN single point in our DFT code, 2 runs (125 to 162 atoms): 91 to 160 s each on 60 vCPUs (AMD EPYC).", "r²SCAN single point in our DFT code (131 atoms): 108 s on 16 vCPUs (AMD EPYC)."]}